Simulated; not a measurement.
{"step": "SiI2OCH3* → CH3O* + SiI2*", "face": "TaSi₂(10-12)", "about": "Part of a network of reactions for the thermal atomic layer deposition of TaSi2 on itself. The slab was cut from the crystal at rev-vdW-DF2's lattice (a = 4.800, c = 6.586 Å), and is 7.6 Å thick, with its lowest 52% of atoms held and Si outermost. In rev-vdW-DF2 it had the lowest surface energy of 24 endings of 6 low-index faces that aren't polar, each in its smallest cell, at chemical potentials midway between those of the film's equilibria with its two neighbouring solids. In rev-vdW-DF2's tests of this slab with Cl, CO and an adatom, a finer k-mesh than the energies' moved an energy of adsorption by up to 0.009 eV (0.6%), a wider cell (where the site was the same) by 0.01 eV (0.7%), and more held layers by 0.06 eV (3.8%), where the percentages are of those energies' mean size.", "method": "Plane-wave PAW DFT in our DFT code. rev-vdW-DF2 made the structures and vibrations, from starts that learned potentials proposed, and r²SCAN+rVV10, optB88-vdW and RPBE are single points on those structures. optB88-vdW is close kin to rev-vdW-DF2, so their agreement shows little, and RPBE has no dispersion, so it binds large fragments too weakly. A star marks what is adsorbed. Each fragment is alone in its cell on a clean face, where a film that grows is crowded and rough. Energies are electronic, with no zero-point energy unless they say so. The slab is Ta27Si60, with its lowest 45 atoms held, in a cell of 1.53 nm² by 25 Å, with a dipole correction. Its k-mesh is 2×2 shifted for structures and 3×3 shifted for energies, which are extrapolated from a Gaussian smearing of 0.2 eV. Each energy had a search for lower electronic states. rev-vdW-DF2's also tested for a magnet, and the other methods have spin only where it found one. Wavenumbers are with the slab held still, so by the reduced mass the stretch of a bond to one of its atoms is too low, by up to about half where that atom is much the lighter. Reactants and products are each at their lowest found, and apart, from runs that aren't among those timed here. Atoms count as bonded within 1.22 times the sum of their covalent radii plus 0.1 Å, and hollows of different stacking aren't told apart.", "search": "The learned potential PET-MAD began 18 scans and 40 guesses with the bonds half made, and refined the lowest, which it also tried at 24 other places. Another learned potential climbed from 32 copies of the lowest tops. DFT tried 4 of the lowest paths, and a lower one may exist. Moves between sites and conformers are taken to be faster than the step. One calculator jumped between all these structures, which is the likely cause of any warning on its trajectory's energy.", "known_errors": ["Against 15 barriers of small molecules on Ru, Rh, Ir and NiAl, derived from measurements (three are those of functionals that match molecular beams, one of them RPBE), the mean absolute error was 0.41 eV (46% of the mean size) in rev-vdW-DF2, 0.50 (55%) in r²SCAN+rVV10, 0.35 (39%) in optB88-vdW and 0.16 (18%) in RPBE. On average rev-vdW-DF2 put the 7 from the gas 0.56 eV (77%) too low, the 5 splittings on the surface 0.29 eV (31%) too low and the 3 recombinations 0.28 eV (22%) too high. In rev-vdW-DF2, 29 differences between them of over 0.2 eV (0.87 on average) were 58% off, and 86% had the right sign. So rev-vdW-DF2 missed our pass mark (0.2 eV and 25%, with differences under 50% off and 85% right in sign). RPBE met it. Trends between faces are barely tested. No measured case had a halogen, a precursor or a large ligand, or was on Mo or a silicide.", "A random 162 steps were searched again on PET-MAD alone, about three times as hard and from another seed. In rev-vdW-DF2 its top was over 0.1 eV lower (about 14% of a typical barrier) in 24, and that much higher in 11. Only 10 of the lower ones were converged saddles that lead to the products, and those were at most 0.5 eV lower.", "As a test of the program alone, VASP made r²SCAN+rVV10 single points on the same structures for 1099 steps of smaller fragments without spin. Its barriers differed from our DFT code's by a mean 0.004 eV (0.6% of their mean size), and by at most 0.03."], "outcome": "The top is a saddle that was converged on DFT's forces, with a negative curvature along its mode. DFT relaxations from its two sides gave the structures before and after it. Those could stop at 0.05 eV/Å, so either may be a shelf and no true minimum.", "top_above_the_reactants_eV": {"rev-vdW-DF2": 0.28, "r²SCAN+rVV10": 0.28, "optB88-vdW": 0.24, "RPBE": 0.1, "range": "0.18 eV, 80% of their mean size (0.04 eV without RPBE)"}, "reaction_energy_eV": {"rev-vdW-DF2": 0.04, "r²SCAN+rVV10": -0.02, "optB88-vdW": 0.07, "RPBE": 0.06, "range": "0.09 eV, of values near zero (0.09 eV without RPBE)", "signs": "too near zero to tell"}, "rates": {"about": "By transition-state theory, at kT/h over the highest in free energy of the top and the two sides, with no tunnelling, diffusion or count of equivalent paths. Where two fragments meet, a constant is per site, and is to be multiplied by both coverages. The adsorbate's atoms vibrate harmonically on a rigid slab, with imaginary modes and those under 50 cm⁻¹ raised to that, which understates the entropy of what is loosely bound.", "°C": [200, 300, 400], "forward": {"rev-vdW-DF2_zero_point_change_to_the_top_eV": -0.02, "rev-vdW-DF2_prefactor_over_the_top_at_300_°C_per_s": "4.4e+12", "log10_rate_constant_per_s": {"rev-vdW-DF2": [9.9, 10.4, 10.7], "r²SCAN+rVV10": [9.9, 10.4, 10.7], "optB88-vdW": [10.3, 10.7, 11.0], "RPBE": [11.8, 12.0, 12.1], "range": [1.9, 1.6, 1.4], "range_without_RPBE": [0.4, 0.3, 0.3]}}, "backward": {"rev-vdW-DF2_zero_point_change_to_the_top_eV": -0.01, "rev-vdW-DF2_prefactor_over_the_top_at_300_°C_per_s": "3.0e+12", "log10_rate_constant_per_s": {"rev-vdW-DF2": [10.0, 10.5, 10.8], "r²SCAN+rVV10": [9.4, 10.0, 10.3], "optB88-vdW": [10.8, 11.1, 11.3], "RPBE": [12.2, 12.2, 12.3], "range": [2.8, 2.2, 2.0], "range_without_RPBE": [1.4, 1.1, 1.0]}}}, "in_rev-vdW-DF2": {"apart": {"SiI2OCH3*": "O to 1 Si; Si to 1 Si and 1 Ta; I to 1 Ta", "CH3O*": "O to 1 Si and 1 Ta", "SiI2*": "I to 1 Ta; Si to 1 Si and 1 Ta"}, "along_the_path": {"before": {"eV_against_the_top_on_the_structures_mesh": -0.28, "parting_O5–Si6_Å": 1.84, "bonded": "O to 1 Si; Si to 1 Si and 1 Ta"}, "top": {"eV_against_the_top_on_the_structures_mesh": 0.0, "parting_O5–Si6_Å": 2.78, "bonded": "O to 1 Si; Si to 1 Si and 1 Ta"}, "after": {"eV_against_the_top_on_the_structures_mesh": -0.05, "parting_O5–Si6_Å": 3.32, "bonded": "O to 1 Si; Si to 1 Si and 1 Ta"}}, "at_the_top": {"bonds_to_the_slab_Å": {"O5–Si(s)": [1.68], "Si6–Ta(s)": [2.49], "Si6–Si(s)": [2.83]}, "own_bonds_Å": {"C1–H2": 1.1, "C1–H3": 1.1, "C1–H4": 1.1, "C1–O5": 1.43, "Si6–I7": 2.51, "Si6–I8": 2.49}, "bader_charge_e": -0.93, "bader_charges_e": {"C1": 0.48, "H2": 0.01, "H3": 0.03, "H4": 0.02, "O5": -1.35, "Si6": 0.72, "I7": -0.41, "I8": -0.42}, "work_function_eV": {"clean": 4.94, "with_it": 4.78}, "d_band_centre_of_the_bonded_atoms_when_clean_eV": 0.62, "largest_move_of_a_slab_atom_Å": 0.22, "wavenumbers_cm-1": "10i 16 32 57 61 64 78 108 116 158 189 259 322 396 529 1018 1126 1144 1416 1429 1434 2902 2968 3019", "structure_Å": "C1 0.00 0.00 2.39; H2 -0.37 -1.03 2.30; H3 0.02 0.30 3.45; H4 1.02 0.05 1.97; O5 -0.87 0.91 1.71; Si6 -3.26 2.32 1.68; I7 -4.04 0.29 2.92; I8 -3.00 4.00 3.50; Si(s) -1.18 0.95 0.06; Ta(s) -2.98 2.68 -0.77; Si(s) -5.32 1.51 -0.09"}}, "run_times": ["a search for a fragment's poses with the learned potential PET-MAD (95 atoms): 704 s on 16 vCPUs (AMD EPYC).", "a search for a step's saddles with the learned potential PET-MAD (95 atoms): 957 s on 16 vCPUs (AMD EPYC).", "rev-vdW-DF2 search for a saddle and its ends in our DFT code, with the learned potential PET-MAD choosing the steps, 2 runs (95 atoms): 891 to 1,870 s each on 16 vCPUs (AMD EPYC, Intel Xeon).", "rev-vdW-DF2 relaxation of a slab in our DFT code (87 atoms): 36 s on 16 vCPUs (AMD EPYC).", "rev-vdW-DF2 single point on a slab in our DFT code, with a search for lower electronic states, 3 runs (87 to 95 atoms): 24 to 347 s each on 16 vCPUs (AMD EPYC, Intel Xeon).", "r²SCAN+rVV10 single point on a slab in our DFT code, with a search for lower electronic states, 2 runs (87 to 95 atoms): 135 to 536 s each on 16 vCPUs (AMD EPYC, Intel Xeon).", "optB88-vdW single point on a slab in our DFT code, with a search for lower electronic states, 2 runs (87 to 95 atoms): 43 to 94 s each on 16 vCPUs (AMD EPYC).", "RPBE single point on a slab in our DFT code, with a search for lower electronic states, 2 runs (87 to 95 atoms): 48 to 66 s each on 16 vCPUs (AMD EPYC).", "searches for saddles and their ends with a learned potential, and not DFT (95 atoms): 34 s on one shared H100.", "rev-vdW-DF2 force constants of an adsorbate by finite differences in our DFT code, 2 runs (95 atoms): 1,484 to 1,917 s each on 16 vCPUs (Intel Xeon)."]}